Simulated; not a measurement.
{"formula": "Na2TlYF8", "space_group": "Pmmm", "property": "electric field gradients and quadrupole couplings", "method": {"name": "r²SCAN", "program": "dft", "known_error": "In our tests on 74 crystals, 83 quadrupole couplings of various elements lay typically 10% from the measured ones, and within 25% four times in five, though small ones can be far off."}, "notes": ["The gradients are for atoms at rest. Vzz is the tensor's principal value of largest size. A coupling is the size of eQVzz/h, for the isotope's tabulated quadrupole moment Q (Stone, IAEA, INDC(NDS)-0833, 2021). A site's number counts its element's sites in the structure's order.", "Spin–orbit coupling is left out, which can move the gradients at and beside Tl. In our tests it moved some heavy elements' by next to nothing, and Bi's in Bi₂Se₃ by over half.", "We haven't compared a gradient at Tl with measurement, so the known error doesn't cover it.", "The remaining notes are on the crystal's structure and ground state.", "The gap of a halide in r²SCAN is typically 25 to 35% too narrow, by our tests."], "caution": "Some of these results are doubtful; see the notes after them.", "values": {"sites": {"Na": {"Vzz_1e21_V_per_m2": -0.25, "asymmetry": 0.11, "Vzz_axis": "along b", "isotope": "23Na", "quadrupole_coupling_size_MHz": 0.618, "highest_NQR_line_MHz": 0.31}, "Tl": {"Vzz_1e21_V_per_m2": 3.31, "asymmetry": 0.02}, "Y": {"Vzz_1e21_V_per_m2": 2.14, "asymmetry": 0.23}, "F1": {"Vzz_1e21_V_per_m2": 7.42, "asymmetry": 0.98}, "F2": {"Vzz_1e21_V_per_m2": 2.51, "asymmetry": 0.88}, "F3": {"Vzz_1e21_V_per_m2": 6.77, "asymmetry": 0.42}}}, "structure": {"cell": {"a": 3.77, "b": 5.456, "c": 7.575}, "sites": [["Na", "2q", 0, 0, 0.2479], ["Tl", "1f", 0.5, 0.5, 0], ["Y", "1h", 0.5, 0.5, 0.5], ["F", "2m", 0, 0.2648, 0], ["F", "2n", 0, 0.2666, 0.5], ["F", "4v", 0.5, 0.2669, 0.2497]], "relaxed_in": "r²SCAN", "starting_structure": "a calculated one from the Alexandria database"}, "ground_state": {"method": "r²SCAN", "program": "dft", "energy_above_hull_meV_per_atom": 10, "magnetic_order": "none"}, "notes_on_the_results": {"notes": ["Where the asymmetry is near 1, Vzz's sign and axis say little."]}, "run_times": {"this_property": ["r²SCAN single point with electric field gradients (12 atoms, 240 k-points): 13 s on 4 vCPUs (Intel Xeon)."]}}